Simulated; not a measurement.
{"formula": "Cu2BeSiSe4", "space_group": "I-42m", "property": "Raman spectrum", "method": {"name": "harmonic modes at Γ, from force constants, Born charges and Raman tensors by perturbation theory in r²SCAN, with Placzek's formula for a powder's areas at 532 nm and 300 K, off resonance", "program": "The DFT code, with our own scripts for the modes, their symmetries and their areas", "known_error": "In our tests on 40 insulators, half of 110 measured Raman lines were met within 1.4%, and nine in ten within 7%; the line of largest area was the one that is measured strongest in 8 of 10 crystals (whose spectra we took from memory), and no efficiency was set against a measured one."}, "notes": ["Strongest means of largest area. Widths aren't calculated, and a narrow line may stand taller.", "Only a few kinds of bond are examined in naming a mode's motion, so it may also stretch others.", "Copper's filled 3d levels lie too high in r²SCAN, which often makes the gap far too narrow, so the electrons' response may be several times too large.", "Stability away from Γ wasn't calculated.", "The remaining notes are on the crystal's structure and ground state.", "Another structure of this formula, one from our own calculations in space group I-4, lies 34 meV per atom below the crystal.", "r²SCAN puts Cu's and Ag's filled d levels too high, so such a compound's gap is typically 0.6 to 1.1 eV too narrow, and can close."], "caution": "Some of these results are doubtful; see the notes after them.", "values": {"lines_allowed_by_symmetry": 14, "strongest_line_cm-1": 213, "strongest_line_percent_of_area": 43, "strongest_line_efficiency_1e-9_per_cm_per_sr": 5600, "total_efficiency_1e-9_per_cm_per_sr": 13000, "lines": [{"frequency_cm-1": 85, "symmetry": "B1", "area_percent_of_strongest": 4, "kinetic_energy_and_motion": "Cu 70%, Se 30%"}, {"frequency_cm-1": 87, "symmetry": "E", "area_percent_of_strongest": "<1", "kinetic_energy_and_motion": "Se 55%, Cu 35%"}, {"frequency_cm-1": 103, "symmetry": "E", "area_percent_of_strongest": 6, "kinetic_energy_and_motion": "Cu 67%, Se 30%"}, {"frequency_cm-1": 148, "symmetry": "B2", "area_percent_of_strongest": 13, "kinetic_energy_and_motion": "Se 83%"}, {"frequency_cm-1": 179, "symmetry": "B2", "area_percent_of_strongest": "<1", "kinetic_energy_and_motion": "Cu 73%, Se 26%"}, {"frequency_cm-1": 191, "symmetry": "E", "area_percent_of_strongest": 13, "kinetic_energy_and_motion": "Se 65%, Cu 33%"}, {"frequency_cm-1": 191, "symmetry": "A1", "area_percent_of_strongest": 33, "kinetic_energy_and_motion": "Se 100%"}, {"frequency_cm-1": 198, "symmetry": "E", "area_percent_of_strongest": 48, "kinetic_energy_and_motion": "Se 61%, Cu 38%"}, {"frequency_cm-1": 213, "symmetry": "A1", "area_percent_of_strongest": 100, "kinetic_energy_and_motion": "Se 100%"}, {"frequency_cm-1": 239, "symmetry": "B1", "area_percent_of_strongest": 4, "kinetic_energy_and_motion": "Se 70%, Cu 30%"}, {"frequency_cm-1": 352, "symmetry": "B2", "area_percent_of_strongest": 3, "kinetic_energy_and_motion": "Si 61%, Be 21%, Se 18%; stretches Si–Se"}, {"frequency_cm-1": 359, "symmetry": "E", "area_percent_of_strongest": 5, "kinetic_energy_and_motion": "Si 58%, Be 22%, Se 19%; stretches Si–Se"}, {"frequency_cm-1": 423, "symmetry": "E", "area_percent_of_strongest": 5, "kinetic_energy_and_motion": "Be 72%, Si 25%; stretches Be–Se"}, {"frequency_cm-1": 506, "symmetry": "B2", "area_percent_of_strongest": "<1", "kinetic_energy_and_motion": "Be 72%, Si 21%; stretches Be–Se"}], "optical_modes_by_where_symmetry_allows_them": {"Raman": "2A1 + 2B1", "Raman and infrared": "4B2 + 6E", "neither Raman nor infrared": "A2"}, "mean_electronic_permittivity": 7.9}, "structure": {"cell": {"a": 5.312, "c": 11.176}, "sites": [["Cu", "4d", 0, 0.5, 0.25], ["Be", "2a", 0, 0, 0], ["Si", "2b", 0, 0, 0.5], ["Se", "8i", 0.247, 0.247, 0.1187]], "relaxed_in": "r²SCAN", "starting_structure": "a calculated one, made by putting other elements into a structure from the Materials Project or the Crystallography Open Database and relaxing it with the learned potential PET-OMat"}, "ground_state": {"method": "r²SCAN", "program": "dft", "energy_above_hull_meV_per_atom": 37, "magnetic_order": "none"}, "notes_on_the_results": {"notes": ["In the vibration at 213 cm⁻¹, with the largest move of an atom taken as 0.1 Å, the first-order changes of length include +0.02 Å for Be–Se (2.28 Å long), +0.09 Å for Si–Se (2.32 Å long) and −0.06 Å for Cu–Se (2.38 Å long).", "With a least direct gap of only 1.02 eV in r²SCAN, the Raman strengths are rough, and in our test a gap of 1.2 eV gave ZnO the wrong strongest line. They grow fast as a gap narrows, so any error in the gap shows in them, and a laser of 2.33 eV that is near the real gap, or above it, gives other strengths, by resonance.", "Polar modes are given at their transverse frequencies, with only the Raman area that is scattered within about 15 cm⁻¹ of those. Their longitudinal and oblique waves scatter at other frequencies, up to 522 cm⁻¹, and are left out of the lines, the total and the shares."]}, "run_times": {"this_property": ["r²SCAN DFPT Γ-point phonons, permittivity and Born charges with their ground state (8 atoms, 147 k-points, 9×9×9 k-mesh for the density and further k-points of its own for the field's response): 55 s on 16 vCPUs (AMD EPYC).", "r²SCAN DFPT Raman tensors and χ⁽²⁾ with their ground state (8 atoms, 5×5×5 k-mesh, 12×12×12 k-mesh for the density and further k-points of its own for the field's response): 7.2 min on 16 vCPUs (AMD EPYC).", "Together these used 2.2 vCPU-hours."]}}